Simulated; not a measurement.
{"formula": "Rb2TiI2Cl4", "space_group": "I4/mmm", "property": "effective masses", "method": {"name": "r²SCAN+rVV10 without spin–orbit coupling or phonons, as the bare bands' conductivity masses, averaged over each edge's carriers at 300 K", "program": "The DFT code and BoltzTraP2 26.3.1", "known_error": "In our tests against HSE06 with spin–orbit coupling, r²SCAN's mean masses were 8% off for the electrons of 12 semiconductors and 13% off for the holes of nine, which were mostly too light."}, "notes": ["A carrier's mass is the harmonic mean over directions.", "The distance to the next band is the least at one k-point, among the states within 0.1 eV of the edge.", "Spin–orbit coupling on its heavy atoms can change the masses markedly.", "Spin–orbit coupling splits a degenerate valence top, and can make the holes' density-of-states mass lighter.", "Coordinates of k are in the reciprocal axes of the conventional cell.", "The remaining notes are on the crystal's structure and ground state.", "The gap of a halide in r²SCAN+rVV10 is typically 25 to 35% too narrow, by our tests.", "With spin–orbit coupling a gap in r²SCAN+rVV10 is usually too narrow, so it needn't be nearer the real one than the gap without."], "values": {"electron_mass_mₑ": 2.9, "electron_masses_by_direction_mₑ": {"in the ab plane": 4.4, "along c": 1.8}, "electron_density_of_states_mass_mₑ": 7.4, "effective_density_of_conduction_states_at_300_K_per_cm3": 5e+20, "conduction_bottom_at": "zone-boundary point k = (0.5, 0.5, 0)", "distance_to_the_next_conduction_band_eV": 0.0, "hole_mass_mₑ": 1.5, "hole_masses_by_direction_mₑ": {"in the ab plane": 2.4, "along c": 0.89}, "hole_density_of_states_mass_mₑ": 2.9, "effective_density_of_valence_states_at_300_K_per_cm3": 1.2e+20, "valence_top_at": "Γ", "distance_to_the_next_valence_band_eV": 0.0}, "structure": {"cell": {"a": 7.419, "c": 10.338}, "sites": [["Rb", "4d", 0, 0.5, 0.25], ["Ti", "2a", 0, 0, 0], ["I", "4e", 0, 0, 0.2691], ["Cl", "8h", 0.2224, 0.2224, 0]], "relaxed_in": "r²SCAN+rVV10", "starting_structure": "a calculated one, made by putting other elements into a structure from the Materials Project or the Crystallography Open Database and relaxing it with the learned potential PET-OMat"}, "ground_state": {"method": "r²SCAN+rVV10", "program": "dft", "energy_above_hull_meV_per_atom": 18, "magnetic_order": "none"}, "notes_on_the_results": {"notes": ["Two bands meet at the valence top, to within 5 meV."]}, "run_times": {"this_property": ["r²SCAN+rVV10 single point with band energies (9 atoms, 3×3×3 k-mesh, bands at 27 k-points): 8 s on 4 vCPUs (AMD EPYC).", "r²SCAN+rVV10 single point with band energies, 4 runs (9 atoms, 3×3×3 k-mesh): from 7 s (bands at 320 k-points) to 14 s (bands at 144 k-points) on 16 vCPUs, summing to 41 s.", "BoltzTraP2, band interpolation and Boltzmann transport (9 atoms, 8 bands, 395 irreducible k-points): 6 s on 4 vCPUs (AMD EPYC).", "Together these used 12 vCPU-minutes."]}}